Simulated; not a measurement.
{"formula": "MgV4Rh5", "space_group": "P4/mmm", "property": "plasma frequency and Fermi velocity", "method": {"name": "r²SCAN", "program": "The DFT code and BoltzTraP2 26.3.1", "known_error": "In our tests on 28 metals, its plasma frequencies missed the measured ones by 13% in the median and were mostly too high, most of all in the magnets Fe and FeSn, at 1.7 and 2.6 times the measured."}, "notes": ["BoltzTraP2 interpolated the bands from 390 irreducible k-points. The sums over the Fermi surface are at 300 K, without spin–orbit coupling. The plasma frequency is Drude's, unscreened. All electrons are taken to have one mean free path λ, which isn't calculated. Correlations that make electrons heavier are left out.", "These are the figures of the magnetic order that is given, and can change much with that order.", "The remaining notes are on the crystal's structure and ground state.", "r²SCAN can give a metal moments that are too large, or that the real one lacks, and can choose the wrong order."], "caution": "The crystal's structure or ground state is in some doubt; see the notes after the results.", "values": {"plasma_frequency_eV": 4.51, "rms_fermi_velocity_1e5_m_per_s": 3.75, "resistivity_times_mean_free_path_1e-16_ohm_m2": 9.78, "lowest_plasma_frequency_eV": 3.45, "highest_plasma_frequency_eV": 4.95, "resistivity_times_mean_free_path_along_best_axis_1e-16_ohm_m2": 8.36, "resistivity_times_mean_free_path_along_worst_axis_1e-16_ohm_m2": 14.8}, "structure": {"cell": {"a": 2.805, "c": 17.651}, "sites": [["Mg", "1a", 0, 0, 0], ["V", "2g", 0, 0, 0.1993], ["V", "2g", 0, 0, 0.3999], ["Rh", "1d", 0.5, 0.5, 0.5], ["Rh", "2h", 0.5, 0.5, 0.1085], ["Rh", "2h", 0.5, 0.5, 0.3012]], "relaxed_in": "r²SCAN", "starting_structure": "a calculated one from the Alexandria database"}, "ground_state": {"method": "r²SCAN", "program": "dft", "energy_above_hull_meV_per_atom": 49, "magnetic_order": "antiferromagnetic", "kind_of_order_is_decided_in_this_method": false}, "notes_on_the_results": {"notes": ["The plasma frequency is 4.95 eV in the ab plane and 3.45 along c, with a root mean square of 4.51. On their own k-mesh, these sums have 0.77 states per eV and atom at the Fermi level.", "The resistivity times λ is 8.36 × 10⁻¹⁶ Ω m² in the ab plane and 14.8 along c, with a harmonic mean of 9.78.", "The remaining notes are on the crystal's structure and ground state.", "The magnetic order is undecided, since the lowest states are too close to rank with confidence."]}, "run_times": {"this_property": ["r²SCAN single point with band energies, 5 runs (10 atoms, 676 k-points, spin-polarised): from 33 s (bands at 77 k-points) to 54 s (bands at 320 k-points) on 16 vCPUs (AMD EPYC), summing to 3.7 min.", "BoltzTraP2, band interpolation and Boltzmann transport, 3 runs (10 atoms, 28 bands): from 10 s (77 irreducible k-points) to 16 s (390 irreducible k-points) on 4 vCPUs (AMD EPYC), summing to 37 s.", "Together these used 61 vCPU-minutes."]}}